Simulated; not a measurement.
{"formula": "C11H9Cl2N3O5", "space_group": "P-1", "property": "orbital make-up of the electronic states", "method": {"name": "r²SCAN+rVV10, with Löwdin's projections of the states", "program": "our DFT code", "known_error": "In our tests on 61 crystals, our DFT code and VASP agreed within 0.05 eV on a centre and 1 point on a share nine times in ten, but another choice of orbitals often changes a share by 10 to 60% of itself, and typically moves a centre by 0.1 eV, or by 0.3 for an early metal's d and 0.7 for a metal's p."}, "notes": ["Our DFT code projects the states on free atoms' orbitals, made orthogonal by Löwdin's method, and our own script averages over energy, so counts and shares are approximate.", "A shell's centre is the mean energy of the middle 80% of its filled states, over all its element's atoms, and its marks are the means around their 10% and 90% points. Its count includes its share of the bonds, so a formally empty shell has one too.", "Energies are from the valence-band top, and states are counted down to −12 eV. A shell may have gaps between its marks, so its centre is a mean and needn't be a level. Weight in a distant band can pull a mark far out, and the centre too.", "The shares of the highest filled and the lowest empty state are means over any states that are degenerate with them. Those within 0.3 eV can differ, since a flatter band nearby can outweigh that state.", "The rest of the states lies in shells that aren't named, such as most elements' outer s, or in no orbital, as between the atoms.", "The remaining notes are on the crystal's structure and ground state.", "In a crystal of molecules, the gap in r²SCAN+rVV10 was typically 35 to 45% narrower than by G₀W₀ in our tests."], "caution": "Some of these results are doubtful; see the notes after them.", "structure": {"cell": {"a": 8.563, "b": 9.128, "c": 9.109, "alpha": 71.13, "beta": 70.46, "gamma": 87.09}, "sites": [["C", "2i", 0.1004, 0.325, 0.3245], ["C", "2i", 0.1416, 0.2079, 0.4626], ["C", "2i", 0.1524, 0.4823, 0.2703], ["C", "2i", 0.1993, 0.753, 0.0918], ["C", "2i", 0.1964, 0.2846, 0.5621], ["C", "2i", 0.2156, 0.1974, 0.7112], ["C", "2i", 0.2371, 0.4427, 0.5016], ["C", "2i", 0.2676, 0.0941, 0.4089], ["C", "2i", 0.2769, 0.2701, 0.7944], ["C", "2i", 0.2944, 0.5151, 0.5889], ["C", "2i", 0.3149, 0.4291, 0.7368], ["H", "2i", 0.0302, 0.1318, 0.5433], ["H", "2i", 0.083, 0.5606, 0.0727], ["H", "2i", 0.1404, 0.803, 0.1894], ["H", "2i", 0.1684, 0.8158, 0.9825], ["H", "2i", 0.1863, 0.0733, 0.7586], ["H", "2i", 0.2285, 0.0393, 0.3356], ["H", "2i", 0.2832, 0.0044, 0.5147], ["H", "2i", 0.3335, 0.7623, 0.0624], ["H", "2i", 0.3611, 0.4858, 0.803], ["O", "2i", 0.0136, 0.6396, 0.8769], ["O", "2i", 0.0207, 0.8726, 0.706], ["O", "2i", 0.2256, 0.5363, 0.354], ["O", "2i", 0.4587, 0.3052, 0.2303], ["O", "2i", 0.4502, 0.9242, 0.7058], ["N", "2i", 0.0194, 0.2696, 0.2441], ["N", "2i", 0.1391, 0.5927, 0.1408], ["N", "2i", 0.4388, 0.1656, 0.303], ["Cl", "2i", 0.3166, 0.1578, 0.9707], ["Cl", "2i", 0.3443, 0.7119, 0.5078]], "relaxed_in": "r²SCAN+rVV10", "starting_structure": "a measured one from the Crystallography Open Database"}, "values": {"filled_shells": {"C 2p": {"electrons_per_atom": 2.7, "centre_eV": -5.45, "lower_mark_eV": -9.8, "upper_mark_eV": -1.2}, "H 1s": {"electrons_per_atom": 0.6, "centre_eV": -5.91, "lower_mark_eV": -10.1, "upper_mark_eV": -3.3}, "O 2p": {"electrons_per_atom": 4.4, "centre_eV": -3.98, "lower_mark_eV": -8.7, "upper_mark_eV": -1.2}, "N 2p": {"electrons_per_atom": 2.4, "centre_eV": -6.95, "lower_mark_eV": -9.3, "upper_mark_eV": -1.8}, "Cl 3p": {"electrons_per_atom": 5.1, "centre_eV": -3.28, "lower_mark_eV": -6.7, "upper_mark_eV": -1.5}}, "shares_within_0.3_eV_of_the_valence_band_top_percent": {"C 2p": 49, "O 2p": 26, "N 2p": 16, "H 1s": 5, "Cl 3p": 2, "the rest": 2}, "shares_within_0.3_eV_of_the_conduction_band_bottom_percent": {"O 2p": 52, "N 2p": 39, "H 1s": 5, "C 2p": 2, "the rest": 3}, "shares_of_the_highest_filled_state_percent": {"C 2p": 50, "O 2p": 26, "N 2p": 16, "H 1s": 4, "Cl 3p": 2, "the rest": 2}, "shares_of_the_lowest_empty_state_percent": {"O 2p": 51, "N 2p": 38, "H 1s": 5, "C 2p": 3, "the rest": 3}}, "ground_state": {"method": "r²SCAN+rVV10", "program": "our DFT code", "energy_above_hull_meV_per_atom": 477, "magnetic_order": "none"}, "notes_on_the_results": {"notes": ["What a shell has below the lowest energy that is counted, as in the 2s bands of N, O and F, is left out, so its count can be short. That limit may run through a band here, so the marks and centres of H 1s may depend on it.", "The remaining notes are on the crystal's structure and ground state.", "Its volume ends 7% smaller than in the measured structure from which it began. The calculation leaves out thermal and zero-point expansion."]}, "run_times": {"this_property": ["Our DFT code, r²SCAN+rVV10 single point with density of states (60 atoms, 3×3×3 k-mesh, 7×7×7 k-mesh for the density of states): 4.3 min on 16 vCPUs (AMD EPYC)."]}}